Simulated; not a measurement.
{"formula": "ThRuH3", "space_group": "Cmcm", "property": "relaxed structure and formation energy", "method": {"name": "r²SCAN", "program": "our DFT code", "known_error": "On compounds other than oxides and halides in our tests, it missed measured formation enthalpies by 0.06 eV per atom and volumes by 1.6% on average. Its competing phases and elements may have used any of our builds. Put on one zero, their energies agreed within 0.13 meV per atom in nine of ten, but about one magnetic run in fifty ended in another state."}, "notes": ["A learned potential took the relaxation's first steps, and DFT finished it. No distortion of lower symmetry was looked for, except any that an order of spins or orbitals brings, so the crystal may be unstable against one.", "The values with spin–orbit coupling rest on a further run, with no atom moved. All the others leave it out. In our tests on ThN and ThTe, the coupling raised the formation energy by 0.01 eV per atom in our DFT code, but by 0.06 and 0.03 in VASP.", "The hull is built from a list of measured and predicted phases of these elements, in the same method. Most of those were relaxed by a learned potential and then loosely by DFT, which in a few left the potential's cell as it was.", "In our tests the cohesive energies of 22 transition metals missed by 0.4 eV per atom on average, and a compound carries its elements' errors in proportion.", "In our tests the cohesive energies of Th to Cm missed by up to 1 eV per atom.", "The states at the Fermi level are averaged over about 0.1 eV.", "The formation energy leaves out zero-point energy, which matters with so much hydrogen.", "A label such as H1 counts that element's sites, in the structure's order.", "The formation energy is relative to fcc Th, hcp Ru and H₂ molecules.", "Our list of phases has no other structure of this formula, so none was compared.", "Thorium has no stable isotope, so this crystal is radioactive."], "values": {"formation_energy_eV_per_atom": -0.531, "energy_above_hull_meV_per_atom": 0, "cohesive_energy_eV_per_atom": 4.38, "band_gap_eV": 0.0, "states_at_fermi_level_per_eV_per_atom": 0.14, "unenhanced_sommerfeld_coefficient_mJ_per_K2_per_mol_of_atoms": 0.33, "density_g_per_cm3": 10.03, "volume_Å3_per_atom": 11.13, "magnetic_order": "none", "formation_energy_with_spin_orbit_eV_per_atom": -0.534, "band_gap_with_spin_orbit_eV": 0.0, "states_at_fermi_level_with_spin_orbit_per_eV_per_atom": 0.14, "dimensions_of_bonding": 3, "is_polar": false, "nearest_neighbours_Å": {"Ru–H": 1.71, "Th–H": 2.43}, "neighbours": {"Th": "9 H at 2.43 to 2.48 Å and 7 Ru (2 at 3.15, 4 at 3.16 and 1 at 3.37 Å)", "Ru": "4 H (2 at 1.71 and 2 at 1.99 Å), 2 Ru at 3.11 Å and 7 Th (2 at 3.15, 4 at 3.16 and 1 at 3.37 Å)", "H1": "2 Ru at 1.99 Å (179° apart) and 3 Th (2 at 2.45 and 1 at 2.46 Å)", "H2": "1 Ru at 1.71 Å and 3 Th (2 at 2.43 and 1 at 2.48 Å)"}, "shortest_distances_of_other_pairs_Å": {"Th–Th": 3.78}, "lowest_mixture_of_other_formulas": [{"formula": "ThRuH6", "space_group": "R-3m", "share_of_atoms": 0.8, "formation_energy_eV_per_atom": -0.475, "structure_is_from": "Alexandria"}, {"formula": "ThRu", "space_group": "Cmcm", "share_of_atoms": 0.2, "formation_energy_eV_per_atom": -0.542, "structure_is_from": "the Materials Project"}], "energy_above_that_mixture_meV_per_atom": -42}, "structure": {"cell": {"a": 3.971, "b": 11.641, "c": 4.814}, "sites": [["Th", "4c", 0, 0.1254, 0.25], ["Ru", "4c", 0, 0.4153, 0.25], ["H", "4c", 0, 0.9144, 0.25], ["H", "8f", 0, 0.3116, 0.5017]], "relaxed_in": "r²SCAN", "before_relaxation": {"source": "a calculated one from the Alexandria database", "space_group": "Cmcm", "cell": {"a": 3.995, "b": 11.602, "c": 4.775}, "sites": [["Th", "4c", 0, 0.1267, 0.25], ["Ru", "4c", 0, 0.4148, 0.25], ["H", "4c", 0, 0.9146, 0.25], ["H", "8f", 0, 0.3103, 0.508]]}}, "notes_on_the_results": {"notes": ["Through its 9 H, Th shares edges with 8 Th and 5 Ru, and corners with 2 Th and 2 Ru. Through its 4 H, Ru shares edges with 5 Th, and corners with 2 Th and 2 Ru (Ru–H–Ru 179°).", "The relaxed crystal is itself among the listed phases, one from Alexandria.", "No lower state came from starting with parallel spins."]}, "run_times": {"relaxation_and_ground_state": ["The learned potential PET-MAD, first guess at the structure, which DFT may not use (10 atoms): 8 s on 4 vCPUs (AMD EPYC).", "Our DFT code, r²SCAN single point, 5 runs (10 atoms): from 5 s (96 k-points, spin-polarised) to 11 s (756 k-points) on 4 vCPUs (AMD EPYC), summing to 37 s.", "Our DFT code, r²SCAN relaxation, 2 runs (10 atoms): 5 s (420 k-points, 6 steps) and 12 s (756 k-points, 5 steps) on 16 vCPUs.", "Our DFT code, r²SCAN single point with band energies (10 atoms, 420 k-points, bands at 318 k-points): 7 s on 16 vCPUs (Intel Xeon).", "Our DFT code, r²SCAN single point with density of states (10 atoms, 162 k-points, 1,296-point k-mesh for the density of states): 6 s on 16 vCPUs (AMD EPYC).", "Our DFT code, r²SCAN+SOC single point with density of states (10 atoms, 162 k-points, 1,296-point k-mesh for the density of states): 12 s on 16 vCPUs (Intel Xeon).", "Together these used 14 vCPU-minutes."]}}